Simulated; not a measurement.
{"formula": "RbKPb2F6", "space_group": "Amm2", "property": "refractive index and optical absorption", "method": {"name": "r²SCAN with spin–orbit coupling, by independent particles, with the shift that would give HSE06's gap without the coupling, and without excitons, local fields or phonons", "program": "dft", "known_error": "In our tests it missed 15 measured gaps of compounds of Tl, Pb or Bi by 0.4 eV on average, mostly too low, and eight refractive indices were 4% too high."}, "notes": ["Each transition is smeared by 0.1 eV, which limits how well an onset is placed.", "In our tests on five halides of Tl or Pb, HSE06's gap with the coupling was 0.4 to 1.0 eV narrower than the measured one.", "The remaining notes are on the crystal's structure and ground state.", "Without spin–orbit coupling, the gap in r²SCAN of a halide of Tl or Pb is typically about 10% too narrow.", "With spin–orbit coupling a gap in r²SCAN is usually too narrow, so it needn't be nearer the real one than the gap without."], "values": {"refractive_index_at_long_wavelengths": 1.65, "electronic_permittivity": 2.72, "refractive_index_at_589_nm": 1.68, "refractive_index_at_589_nm_by_polarisation": {"along a": 1.7, "along b": 1.69, "along c": 1.67}, "birefringence_at_long_wavelengths": 0.021, "birefringence_at_589_nm": 0.026, "abbe_number": 25, "onset_of_direct_absorption_at_1_per_μm_eV": 4.36, "onset_above_band_gap_eV": 0.03, "onset_of_direct_absorption_at_10_per_μm_eV": 4.89, "direct_absorption_at_589_nm_per_μm": 0, "efficiency_of_an_ideal_solar_cell_0.5_μm_thick_by_direct_absorption_percent": 0.0}, "structure": {"cell": {"a": 4.691, "b": 9.014, "c": 9.774}, "sites": [["Rb", "2a", 0, 0, 0], ["K", "2a", 0, 0, 0.4143], ["Pb", "4e", 0.5, 0.2367, 0.7188], ["F", "2b", 0.5, 0, 0.1778], ["F", "2b", 0.5, 0, 0.84], ["F", "4d", 0, 0.2182, 0.237], ["F", "4e", 0.5, 0.1812, 0.4355]], "relaxed_in": "r²SCAN", "starting_structure": "a calculated one, made by putting other elements into a structure from the Materials Project or the Crystallography Open Database and relaxing it with the learned potential PET-OMat"}, "ground_state": {"method": "r²SCAN", "program": "dft", "energy_above_hull_meV_per_atom": 35, "magnetic_order": "none"}, "notes_on_the_results": {"notes": ["Every transition is moved up by 0.68 eV, which without the coupling would make the least direct gap 4.76 eV, as in HSE06. The coupling narrows r²SCAN's least direct gap by 0.40 eV, to 3.69 eV, which the shift makes 4.36 eV. It narrows r²SCAN's band gap by 0.22 eV, and the same change turns the 4.56 eV in HSE06 into 4.34 eV.", "The polarisations' onsets lie close together: their spread, from where one reaches 1 per μm to where all do, is 0.01 eV.", "Up to 11 eV, the mean ε₂, smoothed by 0.1 eV, has peaks of 2.8 at 5.7 eV and 2.3 at 7.6 eV.", "Without the coupling, by the same functional and shift, absorption would reach 1 per μm at 5.15 eV, which is 0.59 eV above its band gap of 4.56 eV; the spread between polarisations would be 0.67 eV; the index at 589 nm would be 1.66; the Abbe number would be 30.4; a film's efficiency would be 0.0%."]}, "run_times": {"this_property": ["r²SCAN single point (10 atoms, 48 k-points): 6 s on 4 vCPUs (AMD EPYC).", "HSE06 single point with band energies (10 atoms, 36 k-points, bands at 4 k-points): 7 s on 16 vCPUs (AMD EPYC).", "r²SCAN+SOC single point with band energies (10 atoms, 48 k-points, with a search for the band edges over many further k-points): 19 s on 16 vCPUs (Intel Xeon).", "r²SCAN+SOC single point with independent-particle optics (10 atoms, 64 k-points, 4,096-point k-mesh for the optics, 168 bands): 3.8 min on 16 vCPUs (AMD EPYC).", "r²SCAN single point with independent-particle optics (10 atoms, 64 k-points, 4,096-point k-mesh for the optics, 84 bands): 44 s on 16 vCPUs (AMD EPYC).", "r²SCAN single point with independent-particle optics (10 atoms, 72 k-points, 36-point k-mesh for the optics, 84 bands, k·p interpolation between the k-points): 26 s on 4 vCPUs (AMD EPYC).", "Together these used 82 vCPU-minutes."]}}